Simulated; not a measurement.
{"material": "KTaO₃/LaAl₀.₇₅In₀.₂₅O₃ on SrTiO₃(001)", "family": "junctions of perovskite oxides", "design": {"substrate": "SrTiO3", "face": "001", "first": "KTaO3", "second": "LaAl0.75In0.25O3"}, "junction": "KTaO₃/LaAl₀.₇₅In₀.₂₅O₃ on SrTiO₃(001)", "structure": "perovskite", "substrate": "SrTiO₃", "face": "(001)", "method": {"program": "dft", "version": "0.2.0 for most permittivities and relaxations of superlattices", "settings": "PAW at 520 eV. Each layer is relaxed in r²SCAN as a strained bulk crystal. Its band edges are those of a dielectric-dependent hybrid, which is PBE0 with its share of exact exchange set once to the inverse of the layer's electronic permittivity in r²SCAN. r²SCAN adds the shifts from a finer k-mesh and from spin–orbit coupling. The potentials at the atoms of an r²SCAN superlattice line up the two layers, whose middles are held while the interfaces relax, and the barriers are the mean of its two interfaces'."}, "check_against_measurements": {"summary": "The barrier for holes was compared with five measured junctions (Schafranek et al., 2011; Treske et al., 2015; Baniecki et al., 2017; Kim et al., 2019; Hoffmann et al., 2026), which are too few for a verdict. Two of the five are photoemission values that their authors think 0.3 and 0.4 eV too small, and two more junctions were left out since laboratories disagree. Its mean error was 0.58 eV in a value, more than the measured values' mean size of 0.34 eV, and 0.43 eV in a change between two junctions, which beats predicting no change (0.73 eV) only through one of the five. Two barriers calculated as 1.1 eV were measured as 0.16 and 0.30 eV, and one calculated as −0.54 eV as 0.15 eV. HSE06, which hadn't been chosen beforehand, did better on the same five, with 0.37 eV in a value and 0.16 eV in a change. The barrier for electrons did worse than predicting no change, with a mean error of 1.2 eV on six junctions, whose values were derived from valence offsets and gaps, or from tunnelling fits that their authors call underestimates (Kim et al., 2017 and 2019; Cho et al., 2021). Alloys and the gaps are unchecked.", "properties": {"barrier for holes": {"bar": "missed, with too few cases, an error in a change of 0.43 eV, against a bar of 0.35 and 0.73 for predicting no change, and an error in a value of 0.58 eV, against a bar of 0.17", "least_change_taken_as_resolved": "0.75 eV"}}, "failed": {"barrier for electrons": "an error in a change of 0.83 eV, against a bar of 0.13 and 0.27 for predicting no change"}}, "warnings": "An alloy is one small ordered cell, the interfaces are undoped, and the atoms don't vibrate. Whether a layer could be grown, or would relax its strain, separate or take another structure, is untested. Each bulk layer keeps a centre of inversion, so a ferroelectric is calculated unpolarised. The superlattice's free planes can polarise. In five junctions with a titanate, barring their moves in the plane changed the r²SCAN line-up by up to 0.05 eV. Relaxed in the DFT code's r²SCAN, eleven alloys' lattice constants lay from 0.1% below to 0.8% above the interpolated ones, so an alloy's strains can be out by that much. Two B cations in equal amounts are in rock-salt order, whose gap may be far from a random alloy's. The layers share an AO plane at one interface and a BO₂ plane at the other, and the barriers are the mean of the two. Those planes leave no charge even where the cations' valences differ, so any electron gas is left out.", "definitions": "The barrier for electrons is the second layer's conduction edge less the first's, and that for holes is the first's valence edge less the second's. Of the four methods, the last is the result, and the only one that the check against measurements speaks of. The substrate only sets the lattice in the plane. Strain is positive under tension, against a lattice that in an alloy is interpolated linearly between calculated ones.", "barriers_from_the_first_layer_into_the_second_eV": {"r²SCAN": {"electrons": 2.359, "holes": -0.325}, "HSE06": {"electrons": 2.435, "holes": -0.267}, "dielectric-dependent hybrid": {"electrons": 2.497, "holes": -0.138}, "that hybrid with spin–orbit coupling": {"electrons": 2.646, "holes": -0.14}}, "calculated_alignment": "staggered (type II)", "layers": [{"material": "KTaO₃", "is_an_ordered_model_of_an_alloy": false, "strains_along_the_cell_vectors_in_the_plane_percent": [-2.11, -2.11], "principal_strains_in_the_plane_percent": [-2.11, -2.11], "strain_along_the_growth_percent": 0.8, "mean_bonds_A": {"Ta–O": 1.972}, "mean_B_O_B_angles_degrees": {"in the plane": 179.8, "across the plane": 180.0}, "electronic_permittivity_r2scan": 4.86, "share_of_exact_exchange": 0.206, "orbitals_of_the_edges_r2scan": {"valence": {"O 2p": 0.999}, "conduction": {"Ta 5d": 1.0}}, "gap_eV": {"r²SCAN": 2.68, "HSE06": 3.64, "dielectric-dependent hybrid": 3.999, "that hybrid with spin–orbit coupling": 3.854}, "structure_before_relaxing_A": {"symbols": ["O", "O", "O", "O", "O", "O", "O", "O", "O", "O", "O", "O", "Ta", "Ta", "Ta", "Ta", "K", "K", "K", "K"], "cell": [[5.524, 0.0, 0.0], [0.0, 5.524, 0.0], [0.0, 0.0, 8.082705]], "positions": [[1.2429, 1.5191, -0.202078], [4.0049, 1.2429, 0.202078], [1.5191, 4.2811, -0.202078], [4.2811, 4.0049, 0.202078], [0.276186, 0.0, 2.020676], [2.485814, 2.762, 2.020676], [1.2429, 1.5191, 4.24343], [4.0049, 1.2429, 3.839274], [1.5191, 4.2811, 4.24343], [4.2811, 4.0049, 3.839274], [-0.276186, 0.0, 6.062029], [3.038186, 2.762, 6.062029], [0.0, 0.0, 0.0], [2.762, 2.762, 0.0], [0.0, 0.0, 4.041352], [2.762, 2.762, 4.041352], [2.762, 0.0, 2.020676], [0.0, 2.762, 2.020676], [2.762, 0.0, 6.062029], [0.0, 2.762, 6.062029]]}, "structure_after_relaxing_A": {"symbols": ["O", "O", "O", "O", "O", "O", "O", "O", "O", "O", "O", "O", "Ta", "Ta", "Ta", "Ta", "K", "K", "K", "K"], "cell": [[5.524, 0.0, 0.0], [0.0, 5.524, 0.0], [0.0, 0.0, 8.043456]], "positions": [[1.378832, 1.383162, 8.042561], [4.140832, 1.378838, 0.000896], [1.383168, 4.145162, 8.042561], [4.145168, 4.140838, 0.000896], [0.00083, 0.000186, 2.010864], [2.76117, 2.762186, 2.010864], [1.378832, 1.383162, 4.022624], [4.140832, 1.378838, 4.020832], [1.383168, 4.145162, 4.022624], [4.145168, 4.140838, 4.020832], [5.52317, -0.000186, 6.032592], [2.76283, 2.761814, 6.032592], [0.0, 0.0, -0.0], [2.762, 2.762, -0.0], [0.0, 0.0, 4.021728], [2.762, 2.762, 4.021728], [2.761977, -3e-06, 2.010864], [2.3e-05, 2.761997, 2.010864], [2.762023, 3e-06, 6.032592], [-2.3e-05, 2.762003, 6.032592]]}}, {"material": "LaAl₀.₇₅In₀.₂₅O₃", "is_an_ordered_model_of_an_alloy": true, "strains_along_the_cell_vectors_in_the_plane_percent": [0.77, 0.77], "principal_strains_in_the_plane_percent": [0.77, 0.77], "strain_along_the_growth_percent": -0.09, "mean_bonds_A": {"In–O": 2.116, "Al–O": 1.932}, "mean_B_O_B_angles_degrees": {"in the plane": 160.5, "across the plane": 161.4}, "electronic_permittivity_r2scan": 4.39, "share_of_exact_exchange": 0.228, "orbitals_of_the_edges_r2scan": {"valence": {"O 2p": 0.932, "La 5p": 0.01, "La 5d": 0.044, "La 4f": 0.009}, "conduction": {"O 2s": 0.036, "O 2p": 0.047, "La 5d": 0.579, "La 4f": 0.334}}, "gap_eV": {"r²SCAN": 4.714, "HSE06": 5.808, "dielectric-dependent hybrid": 6.358, "that hybrid with spin–orbit coupling": 6.36}, "structure_before_relaxing_A": {"symbols": ["O", "O", "O", "O", "O", "O", "O", "O", "O", "O", "O", "O", "In", "Al", "Al", "Al", "La", "La", "La", "La"], "cell": [[5.524, 0.0, 0.0], [0.0, 5.524, 0.0], [0.0, 0.0, 7.716582]], "positions": [[1.2429, 1.5191, -0.192932], [4.0049, 1.2429, 0.192932], [1.5191, 4.2811, -0.192932], [4.2811, 4.0049, 0.192932], [0.276174, 0.0, 1.929146], [2.485826, 2.762, 1.929146], [1.2429, 1.5191, 4.051223], [4.0049, 1.2429, 3.665359], [1.5191, 4.2811, 4.051223], [4.2811, 4.0049, 3.665359], [-0.276174, 0.0, 5.787437], [3.038174, 2.762, 5.787437], [0.0, 0.0, 0.0], [2.762, 2.762, 0.0], [0.0, 0.0, 3.858291], [2.762, 2.762, 3.858291], [2.762, 0.0, 1.929146], [0.0, 2.762, 1.929146], [2.762, 0.0, 5.787437], [0.0, 2.762, 5.787437]]}, "structure_after_relaxing_A": {"symbols": ["O", "O", "O", "O", "O", "O", "O", "O", "O", "O", "O", "O", "In", "Al", "Al", "Al", "La", "La", "La", "La"], "cell": [[5.524, 0.0, 0.0], [0.0, 5.524, 0.0], [0.011272, -0.068703, 7.745228]], "positions": [[1.203293, 1.677034, 7.529226], [3.773683, 1.183199, 0.222735], [1.761589, 4.272099, 7.522493], [4.331979, 3.778263, 0.216003], [0.320632, -0.036407, 2.072503], [2.455404, 2.799317, 1.973967], [1.428274, 1.318576, 4.06864], [4.179964, 1.389251, 3.640458], [1.355307, 4.066046, 4.10477], [4.106998, 4.136722, 3.676588], [5.214639, -0.032296, 5.672725], [3.079867, 2.65598, 5.771261], [-0.0, 0.0, -0.0], [2.762, 2.762, 0.0], [0.005636, -0.034351, 3.872614], [2.767636, 2.727649, 3.872614], [2.767361, -0.089612, 2.002198], [0.012574, 2.701968, 2.004705], [2.76791, 0.020909, 5.743031], [-0.001302, 2.753329, 5.740523]]}}], "superlattice": {"thicknesses_A": {"KTaO₃": 22.1, "LaAl₀.₇₅In₀.₂₅O₃": 25.2}, "atoms_held": [1, 3, 6, 8, 11, 14, 17, 20, 23, 26, 29, 31, 34, 36, 39, 42, 45, 48, 51, 53, 56, 59, 63, 66, 70, 73, 76, 79, 82, 85, 89, 92, 95, 98, 102, 105, 108, 111, 115, 118], "structure_before_relaxing_A": {"symbols": ["O", "O", "O", "O", "O", "O", "O", "O", "O", "O", "O", "O", "O", "O", "O", "O", "O", "O", "O", "O", "O", "O", "O", "O", "O", "O", "O", "O", "O", "O", "O", "O", "O", "Ta", "Ta", "Ta", "Ta", "Ta", "Ta", "Ta", "Ta", "Ta", "Ta", "Ta", "K", "K", "K", "K", "K", "K", "K", "K", "K", "K", "K", "O", "O", "O", "O", "O", "O", "O", "O", "O", "O", "O", "O", "O", "O", "O", "O", "O", "O", "O", "O", "O", "O", "O", "O", "O", "O", "O", "O", "O", "O", "O", "O", "O", "O", "O", "O", "O", "O", "O", "In", "In", "In", "Al", "Al", "Al", "Al", "Al", "Al", "Al", "Al", "Al", "Al", "La", "La", "La", "La", "La", "La", "La", "La", "La", "La", "La", "La", "La"], "cell": [[5.524, 0.0, 0.0], [0.0, 5.524, 0.0], [0.036634, -0.223285, 47.291495]], "positions": [[1.415466, 1.159877, 47.2906], [1.378832, 1.383162, 8.042561], [1.378832, 1.383162, 16.086017], [4.140832, 1.378838, 8.044352], [4.140832, 1.378838, 16.087808], [1.419802, 3.921877, 47.2906], [1.383168, 4.145162, 8.042561], [1.383168, 4.145162, 16.086017], [4.145168, 4.140838, 8.044352], [4.145168, 4.140838, 16.087808], [5.52483, 0.000186, 2.010864], [5.52483, 0.000186, 10.05432], [5.52483, 0.000186, 18.097776], [2.76117, 2.762186, 2.010864], [2.76117, 2.762186, 10.05432], [2.76117, 2.762186, 18.097776], [1.378832, 1.383162, 4.022624], [1.378832, 1.383162, 12.06608], [1.378832, 1.383162, 20.109536], [4.140832, 1.378838, 4.020832], [4.140832, 1.378838, 12.064288], [4.140832, 1.378838, 20.107744], [1.383168, 4.145162, 4.022624], [1.383168, 4.145162, 12.06608], [1.383168, 4.145162, 20.109536], [4.145168, 4.140838, 4.020832], [4.145168, 4.140838, 12.064288], [4.145168, 4.140838, 20.107744], [5.52317, -0.000186, 6.032592], [5.52317, -0.000186, 14.076048], [2.76283, 2.761814, 6.032592], [2.76283, 2.761814, 14.076048], [2.76283, 2.761814, 22.119504], [0.0, 0.0, -0.0], [5.524, 0.0, 8.043456], [5.524, 0.0, 16.086912], [2.762, 2.762, 8.043456], [2.762, 2.762, 16.086912], [5.524, 0.0, 4.021728], [5.524, 0.0, 12.065184], [5.524, 0.0, 20.10864], [2.762, 2.762, 4.021728], [2.762, 2.762, 12.065184], [2.762, 2.762, 20.10864], [2.761977, -3e-06, 2.010864], [2.761977, -3e-06, 10.05432], [2.761977, -3e-06, 18.097776], [5.524023, 2.761997, 2.010864], [5.524023, 2.761997, 10.05432], [5.524023, 2.761997, 18.097776], [2.762023, 3e-06, 6.032592], [2.762023, 3e-06, 14.076048], [5.523977, 2.762003, 6.032592], [5.523977, 2.762003, 14.076048], [5.523977, 2.762003, 22.119504], [1.194839, 1.728561, 23.839809], [1.206111, 1.659858, 31.585037], [1.217383, 1.591155, 39.330265], [3.776501, 1.166023, 24.278546], [3.787773, 1.09732, 32.023774], [3.799045, 1.028617, 39.769002], [3.773683, 1.183199, 0.222735], [1.753135, 4.323626, 23.833076], [1.764407, 4.254923, 31.578304], [1.775679, 4.18622, 39.323532], [4.334797, 3.761087, 24.271814], [4.346069, 3.692384, 32.017042], [4.357341, 3.623681, 39.76227], [4.331979, 3.778263, 0.216003], [0.32345, -0.053583, 26.128314], [0.334722, -0.122286, 33.873542], [0.345994, -0.190989, 41.61877], [2.458222, 2.782141, 26.029778], [2.469494, 2.713438, 33.775006], [2.480766, 2.644735, 41.520234], [1.431092, 1.3014, 28.124451], [1.442364, 1.232697, 35.869679], [1.453636, 1.163994, 43.614907], [4.182782, 1.372075, 27.696269], [4.194054, 1.303372, 35.441497], [4.205326, 1.234669, 43.186725], [1.358125, 4.04887, 28.160581], [1.369397, 3.980167, 35.905809], [1.380669, 3.911464, 43.651037], [4.109816, 4.119546, 27.732399], [4.121088, 4.050843, 35.477627], [4.13236, 3.98214, 43.222855], [5.206185, 0.019231, 21.983308], [5.217457, -0.049472, 29.728536], [5.228729, -0.118175, 37.473764], [5.240001, -0.186878, 45.218992], [3.082685, 2.638804, 29.827072], [3.093957, 2.570101, 37.5723], [3.105229, 2.501398, 45.317528], [5.526818, -0.017176, 24.055811], [5.53809, -0.085879, 31.801039], [5.549362, -0.154582, 39.546267], [2.764818, 2.744824, 24.055811], [2.77609, 2.676121, 31.801039], [2.787362, 2.607418, 39.546267], [2.762, 2.762, -0.0], [5.532454, -0.051527, 27.928425], [5.543726, -0.12023, 35.673653], [5.554998, -0.188933, 43.418881], [2.770454, 2.710473, 27.928425], [2.781726, 2.64177, 35.673653], [2.792998, 2.573067, 43.418881], [2.770179, -0.106788, 26.058009], [2.781451, 5.348509, 33.803237], [2.792723, 5.279806, 41.548465], [5.539392, 2.684792, 26.060516], [0.026664, 2.616089, 33.805744], [0.037936, 2.547386, 41.550972], [2.759456, 0.072436, 22.053614], [2.770728, 0.003733, 29.798842], [2.782, -0.06497, 37.54407], [2.793272, -0.133673, 45.289298], [5.525516, 2.736153, 29.796334], [5.536788, 2.66745, 37.541562], [5.54806, 2.598747, 45.28679]]}, "structure_after_relaxing_A": {"symbols": ["O", "O", "O", "O", "O", "O", "O", "O", "O", "O", "O", "O", "O", "O", "O", "O", "O", "O", "O", "O", "O", "O", "O", "O", "O", "O", "O", "O", "O", "O", "O", "O", "O", "Ta", "Ta", "Ta", "Ta", "Ta", "Ta", "Ta", "Ta", "Ta", "Ta", "Ta", "K", "K", "K", "K", "K", "K", "K", "K", "K", "K", "K", "O", "O", "O", "O", "O", "O", "O", "O", "O", "O", "O", "O", "O", "O", "O", "O", "O", "O", "O", "O", "O", "O", "O", "O", "O", "O", "O", "O", "O", "O", "O", "O", "O", "O", "O", "O", "O", "O", "O", "In", "In", "In", "Al", "Al", "Al", "Al", "Al", "Al", "Al", "Al", "Al", "Al", "La", "La", "La", "La", "La", "La", "La", "La", "La", "La", "La", "La", "La"], "cell": [[5.524, 0.0, 0.0], [0.0, 5.524, 0.0], [0.036634, -0.223285, 47.291495]], "positions": [[1.42188, 1.196283, 47.065002], [1.378832, 1.383162, 8.042561], [1.367366, 1.391354, 16.065567], [4.140832, 1.378838, 8.044352], [4.135563, 1.378122, 16.086431], [1.442117, 3.930756, 47.052883], [1.383168, 4.145162, 8.042561], [1.383759, 4.156758, 16.059546], [4.145168, 4.140838, 8.044352], [4.14708, 4.142437, 16.091446], [5.576888, 0.006465, 1.982545], [5.52483, 0.000186, 10.05432], [5.555973, -0.001227, 18.073915], [2.712755, 2.775367, 1.961836], [2.76117, 2.762186, 10.05432], [2.711427, 2.762171, 18.077384], [1.373517, 1.382586, 4.007622], [1.378832, 1.383162, 12.06608], [1.559476, 1.19502, 20.223898], [4.145512, 1.382658, 3.970937], [4.140832, 1.378838, 12.064288], [4.277464, 1.530625, 19.996678], [1.372711, 4.153799, 4.010737], [1.383168, 4.145162, 12.06608], [1.24445, 4.021482, 20.154086], [4.144559, 4.155547, 3.973808], [4.145168, 4.140838, 12.064288], [3.950898, 4.330376, 20.072765], [5.513236, 0.004388, 6.024892], [5.52317, -0.000186, 14.076048], [2.767715, 2.764798, 6.035391], [2.76283, 2.761814, 14.076048], [2.88765, 2.715625, 22.052166], [-0.029636, 0.015699, 0.082628], [5.524, 0.0, 8.043456], [5.523043, 0.00469, 16.04734], [2.762, 2.762, 8.043456], [2.755739, 2.766561, 16.090543], [5.523932, 0.006288, 4.074455], [5.524, -0.0, 12.065184], [5.51392, 0.016853, 20.045343], [2.754999, 2.768726, 3.896888], [2.762, 2.762, 12.065184], [2.773556, 2.78427, 20.132383], [2.760783, 0.009312, 1.96461], [2.761977, -3e-06, 10.05432], [2.757577, 0.016766, 18.045417], [5.5157, 2.772701, 1.964413], [5.524023, 2.761997, 10.05432], [5.520874, 2.781326, 18.043357], [2.760724, 0.00317, 6.019386], [2.762023, 3e-06, 14.076048], [5.521813, 2.765554, 6.019361], [5.523977, 2.762003, 14.076048], [5.542068, 2.785373, 22.2139], [1.352875, 1.580147, 24.045713], [1.206111, 1.659858, 31.585037], [1.211352, 1.599385, 39.357635], [3.86517, 1.225391, 24.281879], [3.787773, 1.09732, 32.023774], [3.790303, 1.016575, 39.780841], [4.110995, 1.397961, -0.038209], [1.757605, 4.299387, 23.943909], [1.764407, 4.254923, 31.578304], [1.78884, 4.192938, 39.353495], [4.235543, 3.867101, 24.382774], [4.346069, 3.692384, 32.017042], [4.370723, 3.609095, 39.773732], [4.141336, 4.125665, -0.055569], [0.314708, -0.099332, 26.178572], [0.334722, -0.122286, 33.873542], [0.315854, -0.198612, 41.638459], [2.483842, 2.790735, 26.109466], [2.469494, 2.713438, 33.775006], [2.507867, 2.635619, 41.551088], [1.445341, 1.296801, 28.142663], [1.442364, 1.232697, 35.869679], [1.477532, 1.11881, 43.616418], [4.206087, 1.392883, 27.721196], [4.194054, 1.303372, 35.441497], [4.228244, 1.239899, 43.274269], [1.358393, 4.046979, 28.205143], [1.369397, 3.980167, 35.905809], [1.344047, 3.878042, 43.648004], [4.102404, 4.136533, 27.797314], [4.121088, 4.050843, 35.477627], [4.118082, 4.002057, 43.304123], [5.308094, 0.013097, 21.986899], [5.221295, -0.021268, 29.748916], [5.228729, -0.118175, 37.473764], [5.355304, -0.179058, 45.300896], [3.082387, 2.628646, 29.852763], [3.093957, 2.570101, 37.5723], [3.008266, 2.546023, 45.327644], [5.549235, -0.038408, 24.10106], [5.53809, -0.085879, 31.801039], [5.549118, -0.156047, 39.555012], [2.759823, 2.750806, 24.216788], [2.77609, 2.676121, 31.801039], [2.793066, 2.605197, 39.557546], [2.771808, 2.773987, 8.7e-05], [5.533936, -0.052809, 27.960201], [5.543726, -0.12023, 35.673653], [5.567878, -0.201565, 43.455569], [2.778859, 2.722714, 27.973161], [2.781726, 2.64177, 35.673653], [2.775735, 2.558887, 43.454205], [2.767962, -0.076173, 26.110785], [2.781451, 5.348509, 33.803237], [2.789747, 5.283394, 41.572935], [5.546464, 2.697019, 26.078567], [0.026664, 2.616089, 33.805744], [0.041713, 2.549297, 41.577147], [2.78234, 0.099606, 22.331552], [2.775021, 0.004886, 29.813355], [2.782, -0.06497, 37.54407], [2.794315, -0.209105, 45.326874], [5.525078, 2.729299, 29.80348], [5.536788, 2.66745, 37.541562], [5.527946, 2.548804, 45.329096]]}}, "run_times": ["r²SCAN relaxation of a strained layer in the DFT code, 4 runs (20 atoms): 23 to 84 s each on 16 vCPUs (AMD EPYC, Intel Xeon).", "r²SCAN bands and permittivity of a strained layer in the DFT code, 2 runs (20 atoms): 101 to 163 s each on 16 vCPUs (Intel Xeon).", "r²SCAN, HSE06, dielectric-dependent hybrid and spin–orbit levels of a strained layer in the DFT code, 2 runs (20 atoms): 190 to 258 s each on 16 vCPUs (Intel Xeon).", "r²SCAN relaxation of the superlattice (120 atoms): 169 s on 16 vCPUs (AMD EPYC)."]}